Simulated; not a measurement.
{"formula": "RuSb2", "space_group": "Pnnm", "property": "relaxed structure and ground state", "method": {"name": "r²SCANh", "program": "dft", "in_general": "The crystal is relaxed with density functional theory in a plane-wave PAW code, using r²SCANh, a hybrid of r²SCAN with a tenth of exact exchange, with spin. DFT starts from a learned potential's guess (PET-MAD or PET-OMat) where that lies near the starting structure, and from the starting structure too where the guess goes far. A few collinear magnetic orders are tried wherever a moment survives, and the relaxation keeps the starting symmetry unless such an order lowers it. All this is at 0 K, for perfectly ordered crystals, without zero-point energy, spin–orbit coupling, a Hubbard U or long-range dispersion forces. Here r²SCAN relaxes each crystal first and searches its magnetic orders. r²SCANh then relaxes it again on a coarser k-mesh, and its energy is corrected to the usual mesh by the change that r²SCAN shows between the two. That leaves an error of about 2 meV per atom in an insulator, and up to 20 in a metal. Where both functionals give a crystal no moments and a gap of over 0.15 eV, and r²SCAN shows that the coarser mesh displaces its structure, that is corrected in the same way."}, "structure": {"cell": {"a": 5.953, "b": 6.693, "c": 3.198}, "sites": [["Ru", "2a", 0, 0, 0], ["Sb", "4g", 0.1823, 0.3591, 0]], "relaxed_in": "r²SCANh", "starting_structure": "a measured one from the Crystallography Open Database", "before_relaxation": {"space_group": "Pnnm", "cell": {"a": 5.951, "b": 6.674, "c": 3.179}, "sites": [["Ru", "2a", 0, 0, 0], ["Sb", "4g", 0.1812, 0.359, 0]]}}, "values": {"volume_Å3_per_atom": 21.24, "density_g_per_cm3": 8.98, "formation_energy_eV_per_atom": -0.371, "band_gap_eV": 0.56, "least_direct_gap_eV": 1.01, "magnetic_order": "none"}, "measured": ["Measured at an unlisted temperature: a = 5.951 Å, b = 6.674 Å and c = 3.179 Å (Acta Chemica Scandinavica A 31, 253, 1977; COD 9009915). The relaxed volume is 0.9% larger. In the measured cell, the relaxed fractional coordinates put every atom within 0.01 Å of its measured place."], "notes_on_the_results": {"notes": ["Relaxed RuSb₂: space group Pnnm, 6 atoms in the primitive cell, 21.24 Å³ per atom, 8.98 g/cm³", "Neighbours: Ru has 6 Sb (2 at 2.64 and 4 at 2.65 Å) and 2 Ru at 3.20 Å. Sb has 3 Ru (1 at 2.64 and 2 at 2.65 Å) and 3 Sb (1 at 2.88 and 2 at 3.20 Å).", "Formation energy: −0.371 eV per atom, from hcp Ru (space group P6_3/mmc) and rhombohedral Sb (space group R-3m).", "Magnetism: no moments. No lower state with moments came from a search in r²SCAN, or from a start with high spins in r²SCANh.", "r²SCAN had relaxed the crystal to 21.50 Å³ per atom.", "Band gap (r²SCANh): 0.56 eV, indirect, from the zone-boundary point k = (0.5, 0.5, 0.5) to a point near k = (0, 0, 0.28). The least direct gap is 1.01 eV, at a point near k = (0, 0.3, 0.27). On this structure r²SCAN's gap is 0.15 eV, and its least direct gap is 0.60 eV. Here k is in the reciprocal axes of the conventional cell."]}, "run_times": {"this_calculation": ["r²SCAN single point, 5 runs (6 atoms): from 7 s (300 k-points) to 11 s (72 k-points, spin-polarised) on 4 vCPUs, summing to 42 s.", "r²SCAN relaxation (6 atoms, 160 k-points, 6 steps): 28 s on 4 vCPUs (AMD EPYC).", "r²SCANh single point, 4 runs (6 atoms): from 28 s (108 k-points) to 63 s (72 k-points, spin-polarised) on 16 vCPUs, summing to 3.1 min.", "r²SCANh relaxation (6 atoms, 72 k-points, 6 steps): 2.2 min on 16 vCPUs (AMD EPYC).", "r²SCAN single point with band energies, 2 runs (6 atoms, 168 k-points): 7 s (bands at 25 k-points) and 11 s (bands at 166 k-points) on 4 vCPUs (AMD EPYC).", "r²SCANh single point with band energies (6 atoms, 108 k-points, bands at 7 k-points): 37 s on 16 vCPUs (AMD EPYC).", "Together these used 1.7 vCPU-hours."]}}